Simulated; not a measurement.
{"formula": "MgZnTe2", "space_group": "Pmn2_1", "property": "spontaneous polarisation and its reversal", "method": {"name": "r²SCAN+rVV10, with a search for a non-polar structure from which the Berry phase could be followed, at 0 K", "program": "The DFT code, with our own scripts for that search", "known_error": "In our tests on eight crystals a second program repeated the reference's energy within about 4 meV per atom, but those references all had sound paths to their crystals, and lay less than 200 meV per atom above them."}, "notes": ["The reference was relaxed with its symmetry held, and is given with its own axes, origin and order of sites.", "Of four far references that were found, DFT was given only the two that a learned potential, PET-OMat, chose after relaxing each itself. No value here is the potential's.", "References were sought only in the crystal's primitive cell. An antipolar order that needs a larger cell wasn't tried, and could lie far lower, even below the crystal.", "The values leave out spin–orbit coupling.", "The remaining notes are on the crystal's structure and ground state.", "The gap in r²SCAN+rVV10 is typically 20 to 30% too narrow, by our tests.", "With spin–orbit coupling a gap in r²SCAN+rVV10 is usually too narrow, so it needn't be nearer the real one than the gap without."], "caution": "Some of these results are doubtful; see the notes after them.", "structure": {"cell": {"a": 4.396, "b": 7.728, "c": 7.226}, "sites": [["Mg", "2a", 0, 0.086, 0], ["Zn", "2a", 0, 0.4233, 0.4981], ["Te", "2a", 0, 0.0997, 0.617], ["Te", "2a", 0, 0.4262, 0.1305]], "relaxed_in": "r²SCAN+rVV10", "starting_structure": "a calculated one from the Alexandria database"}, "values": {"spontaneous_polarisation_μC_per_cm2": null, "switching_barrier_upper_bound_meV_per_atom": null, "polar_well_depth_upper_bound_meV_per_atom": null, "ideal_switching_field_upper_bound_MV_per_cm": null, "reference_energy_above_the_crystal_meV_per_atom": 157, "reference_structure": {"space_group": "Pmmn", "origin_choice": 2, "cell": {"a": 4.597, "b": 6.345, "c": 8.176}, "sites": [["Mg", "2a", 0.25, 0.25, 0.0868], ["Zn", "2b", 0.25, 0.75, 0.4194], ["Te", "2a", 0.25, 0.25, 0.4269], ["Te", "2b", 0.25, 0.75, 0.0996]]}}, "ground_state": {"method": "r²SCAN+rVV10", "program": "dft", "energy_above_hull_meV_per_atom": 21, "magnetic_order": "none"}, "notes_on_the_results": {"notes": ["No polarisation or barrier is given. The reference is a non-polar structure halfway to the reversed crystal, but it has no gap, or one under 0.15 eV, in r²SCAN+rVV10 (whose gaps are usually too narrow). Each atom is taken straight to a nearby place of its kind in the reversed copy, so routes on which a group turns far, and most on which layers slide, aren't tried.", "With no path to it, a reference this high says little of how firmly the crystal is polar, and no depth is given for the polar well.", "The search went on to far references, which take a large shear, or a shift of over 1.2 Å for some atom or 0.56 Å as a root mean square. Their paths' values are printed only for comparison, since a real crystal may well not switch by so long a route.", "A far one, in space group Pnnm, lies 153 meV per atom above the crystal. Its unrelaxed path's barrier is 186 meV per atom, and it carries 47.4 μC/cm².", "A far one, in space group P4/mmm, lies 175 meV per atom above the crystal. It gives no polarisation, since it has no gap, or one under 0.15 eV, in r²SCAN+rVV10 (whose gaps are usually too narrow).", "The remaining notes are on the crystal's structure and ground state.", "Another structure of this formula, one from Alexandria in space group I-42d, lies 5 meV per atom below the crystal."]}, "run_times": {"this_property": ["r²SCAN+rVV10 relaxation, 4 runs (8 atoms): from 16 s (48 k-points, 5 steps) to 27 s (54 k-points, 11 steps) on 4 vCPUs (AMD EPYC), summing to 87 s.", "r²SCAN+rVV10 relaxation, 2 runs (8 atoms, 5 steps): 6 s (80 k-points) and 12 s (200 k-points) on 16 vCPUs (AMD EPYC).", "r²SCAN+rVV10 single point, 3 runs (8 atoms): from 14 s (160 k-points) to 14 s (432 k-points) on 4 vCPUs (AMD EPYC), summing to 42 s.", "r²SCAN+rVV10 single point with band energies, 3 runs (8 atoms): from 7 s (48 k-points, bands at 86 k-points) to 17 s (96 k-points, bands at 544 k-points) on 16 vCPUs (AMD EPYC), summing to 33 s.", "r²SCAN+rVV10 single point with band energies, 4 runs (8 atoms): from 10 s (96 k-points, bands at 21 k-points) to 14 s (96 k-points, bands at 26 k-points) on 4 vCPUs (AMD EPYC), summing to 48 s.", "The learned potential PET-OMat, screening of polarisation-switching paths (8 atoms, 4 paths): 25 s on 4 vCPUs (AMD EPYC).", "r²SCAN+rVV10 single point with Berry-phase polarisation, 10 runs (8 atoms, 240 k-points): 17 to 25 s each on 4 vCPUs (AMD EPYC), summing to 3.7 min.", "Together these used 42 vCPU-minutes."]}}